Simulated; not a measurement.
{"formula": "RbCuVTe3", "space_group": "P2_1/m", "property": "effective masses", "method": {"name": "r²SCAN+rVV10 without spin–orbit coupling or phonons, as the bare bands' conductivity masses, averaged over each edge's carriers at 300 K", "program": "The DFT code and BoltzTraP2 26.3.1", "known_error": "We have no test on magnets or on bands as narrow as its holes', whose masses depend strongly on the functional, and whose real carriers often hop as small polarons."}, "notes": ["A carrier's mass is the harmonic mean over directions.", "The distance to the next band is the least at one k-point, among the states within 0.1 eV of the edge.", "The masses are averaged over magnetic domains.", "Spin–orbit coupling on its heavy atoms can change the masses markedly.", "The moments are held in their order, which a real crystal may have lost at 300 K. Another order, even of nearly the same energy, can halve or double a heavy mass.", "The magnetic cell is 4 times as large as the crystal's primitive cell. That folds the bands, so the next band can be the same one, brought from another wavevector.", "The remaining notes are on the crystal's structure and ground state.", "r²SCAN+rVV10 can choose the wrong magnetic order, or give one to a crystal that really has none."], "caution": "The crystal's structure or ground state is in some doubt; see the notes after the results.", "structure": {"cell": {"a": 9.45, "b": 3.973, "c": 10.46, "beta": 117.58}, "sites": [["Rb", "2e", 0.018, 0.25, 0.2585], ["Cu", "2e", 0.5183, 0.25, 0.5982], ["V", "2e", 0.4691, 0.25, 0.1642], ["Te", "2e", 0.3375, 0.25, 0.8647], ["Te", "2e", 0.6766, 0.25, 0.4477], ["Te", "2e", 0.7403, 0.25, 0.8563]], "relaxed_in": "r²SCAN+rVV10", "starting_structure": "a calculated one from the Alexandria database"}, "values": {"electron_mass_mₑ": 2.0, "electron_masses_by_direction_mₑ": {"along b": 1.0, "at 4° from a": 2.2, "at 4° from the normal to the ab plane": 12}, "electron_density_of_states_mass_mₑ": 2.1, "effective_density_of_conduction_states_at_300_K_per_cm3": 7.7e+19, "distance_to_the_next_conduction_band_of_its_spin_eV": 0.04, "hole_mass_mₑ": 3.8, "hole_masses_by_direction_mₑ": {"along b": 2.3, "at 3° from c": 3.4, "at 3° from the normal to the bc plane": 19}, "hole_density_of_states_mass_mₑ": 5.5, "effective_density_of_valence_states_at_300_K_per_cm3": 3.2e+20, "distance_to_the_next_valence_band_of_its_spin_eV": 0.0}, "ground_state": {"method": "r²SCAN+rVV10", "program": "dft", "energy_above_hull_meV_per_atom": 16, "magnetic_order": "antiferromagnetic"}, "notes_on_the_results": {"notes": ["The remaining notes are on the crystal's structure and ground state.", "A non-collinear magnetic order, of which none was calculated, is likely to be lower.", "In its magnetic order, a distortion strains the crystal by up to 0.3% and shifts atoms by up to 0.05 Å, which is averaged out in the structure that is given.", "The ground state's band edges weren't searched for again with spin–orbit coupling, so its gap with that may be too wide.", "Calculated moments can open a gap as narrow as this crystal's in one that is really a metal, as r²SCAN's do in TaSe₂, though a real gap may also be wider."]}, "run_times": {"this_property": ["r²SCAN+rVV10 single point with band energies, 10 runs (48 atoms, 96 k-points, spin-polarised): from 6.3 min (bands at 1 k-point) to 19 min (bands at 160 k-points) on 16 vCPUs (Intel Xeon), summing to 2.2 h.", "BoltzTraP2, band interpolation and Boltzmann transport (48 atoms, 36 bands, 509 irreducible k-points): 8 s on 4 vCPUs (AMD EPYC).", "Together these used 36 vCPU-hours."]}}